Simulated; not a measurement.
{"formula": "CaRh2Si2", "space_group": "I4/mmm", "property": "surface energy and work function", "of": {"face": "(0 0 1)", "terminations": ["Ca, with Si at 1.28 Å beneath it as cut", "Si, with 2 Rh at 1.23 Å beneath it as cut"]}, "method": {"name": "r²SCAN on a slab", "program": "dft", "known_error": "In our r²SCAN tests, work functions were 0.2 eV too low on average and up to 0.7 (37 faces of 16 crystals), and five elements' mean surface energies within 21% of measurement; compounds' are untested."}, "notes": ["The surface stress is rough: in our test on one face of a metal, it went from 0.8 to 1.9 N/m with the mesh and the thickness.", "The cut breaks 24.1 Ca–Rh (3.23 Å), 24.1 Ca–Si (3.15 Å) and 6.0 Si–Si (2.55 Å) bonds per nm², for the two new faces together.", "The slab's two sides differ, so its energy and stress are their means, and any pair of numbers is in the order of the terminations.", "The slab is bare and stoichiometric. A learned potential (PET-OMat) chose its cut and starting positions, from which r²SCAN relaxed it, with its middle held. A reconstruction may have been missed, and no other thickness was tried."], "structure": {"cell": {"a": 4.072, "c": 10.013}, "sites": [["Ca", "2a", 0, 0, 0], ["Rh", "4d", 0, 0.5, 0.25], ["Si", "4e", 0, 0, 0.3726]], "relaxed_in": "r²SCAN", "starting_structure": "a calculated one from the Materials Project", "slab": {"atoms": 15, "thickness_A": 15.0, "surface_cell": {"a": 4.07, "b": 4.07, "gamma": 90.0}}}, "values": {"mean_surface_energy_J_per_m2": 1.3, "work_function_eV": [2.64, 4.8], "mean_tensile_surface_stress_averaged_over_directions_N_per_m": 0.3, "outer_atoms_move_out_from_slab_middle_A": [{"Ca": -0.14}, {"Si": -0.16}]}, "ground_state": {"method": "r²SCAN", "program": "dft", "energy_above_hull_meV_per_atom": 0, "magnetic_order": "none"}, "notes_on_the_results": {"notes": ["Another cut of this face gives 1.34 J/m²."]}, "run_times": {"this_property": ["The learned potential PET-OMat, first guess at the structure, which DFT may not use (5 atoms): 10 s on 4 vCPUs (Intel Xeon).", "The learned potential PET-OMat, screening and relaxations of candidate slabs, 3 runs (at most 112 atoms): from 35 s (1 face) to 94 s (13 faces) on 16 vCPUs, summing to 2.8 min.", "r²SCAN relaxation in a fixed cell, 5 runs (cell with vacuum): from 14 s (15 atoms, 81 k-points, 5 steps) to 54 s (30 atoms, 45 k-points, 4 steps) on 16 vCPUs (AMD EPYC), summing to 3.0 min.", "r²SCAN single point, 5 runs: from 29 s (5 atoms, 2,548 k-points) to 1.7 min (10 atoms, 1,274 k-points) on 4 vCPUs, summing to 4.5 min.", "r²SCAN single point, 5 runs: from 34 s (10 atoms, 1,260 k-points) to 72 s (40 atoms, 70 k-points, cell with vacuum) on 16 vCPUs (AMD EPYC), summing to 4.2 min.", "Together these used 3.0 vCPU-hours.", "These runs were for 5 cuts of its faces together."]}}